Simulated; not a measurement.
{"formula": "La6SnTe5", "space_group": "C2/m", "property": "Mössbauer parameters", "of": {"nucleus": "119Sn"}, "method": {"name": "r²SCAN+rVV10", "program": "dft", "known_error": "In our tests its isomer shifts missed 27 measured ones by 0.12 mm/s on average, and its splittings were typically a quarter off, and too large for tin(II)."}, "notes": ["The parameters are for atoms at rest. Velocities are for the γ ray of 23.87 keV. The splitting has the sign of eQVzz, for the excited level's tabulated quadrupole moment Q of −132 mb (Stone, IAEA, INDC(NDS)-0833, 2021).", "The isomer shift is against CaSnO₃ or SnO₂, from the density at the nucleus by a straight line that is fitted to the measured shifts of 27 sites. How well it ranks similar crystals hasn't been tested.", "Spin–orbit coupling is left out, which can move the gradients at and beside Sn and Te. In our tests it moved some heavy elements' by next to nothing, and Bi's in Bi₂Se₃ by over half."], "caution": "Some of these results are doubtful; see the notes after them.", "structure": {"cell": {"a": 7.942, "b": 13.774, "c": 7.945, "beta": 109.46}, "sites": [["La", "4i", 0.2446, 0, 0.753], ["La", "8j", 0.2453, 0.1633, 0.2458], ["Sn", "2a", 0, 0, 0], ["Te", "2d", 0, 0.5, 0.5], ["Te", "4g", 0, 0.3336, 0], ["Te", "4h", 0, 0.1688, 0.5]], "relaxed_in": "r²SCAN+rVV10", "starting_structure": "a calculated one from the Alexandria database"}, "values": {"sites": {"Sn": {"isomer_shift_mm_per_s": 1.95, "quadrupole_splitting_mm_per_s": -0.02}}}, "ground_state": {"method": "r²SCAN+rVV10", "program": "dft", "energy_above_hull_meV_per_atom": 0, "magnetic_order": "none"}, "notes_on_the_results": {"notes": ["At Sn, a coarser mesh of k-points changes the quadrupole splitting by 0.01 mm/s.", "So its gradient, in 10²¹ V/m², isn't given as a value: Vzz = +0.174 at 81° to its shortest bond (to La) and η = 0.65.", "By Löwdin's projections, Sn's valence shell holds 1.38 s and 3.24 p electrons, of which the p orbital along the axis of Vzz holds 1.08 electrons, and the two across it 1.08 each on average. These counts move charge from anions to cations, so they compare only between sites with like neighbours, and to about 0.03 electron. In our tests an imbalance of under 0.2 electron followed the gradient poorly. In a few test crystals an s electron was worth about +3.6 mm/s of shift, and a p electron −0.4."]}, "run_times": {"this_property": ["r²SCAN+rVV10 single point with electric field gradients, 2 runs (12 atoms): 19 s (240 k-points) and 39 s (8×8×8 k-mesh) on 16 vCPUs (AMD EPYC).", "r²SCAN+rVV10 single point (12 atoms, 240 k-points): 32 s on 16 vCPUs (AMD EPYC).", "Together these used 24 vCPU-minutes."]}}